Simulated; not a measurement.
{"formula": "SrAg2V4O12", "space_group": "P4/nbm", "property": "core-level binding energy in X-ray photoemission", "of": {"line": "Sr 3d5/2"}, "method": {"name": "HSE06 without the valence electrons' spin–orbit coupling, with a core electron taken out of one atom in a supercell of 76 atoms, and the valence electrons relaxed (ΔSCF)", "program": "dft", "known_error": "In our tests without moments, this calculation in HSE06 put 15 measured lines of elements past Ti too low by 0.4 to 2.8 eV, so only differences between one element's crystals should be set against measurements."}, "notes": ["The hole leaves the supercell charged. The DFT code adds 0.44 eV for its periodic images, with the electrons' permittivity of 4.5 that it gives in r²SCAN.", "Counted from the valence band's top, an energy tells as much of that top as of the atom's charge, and a spectrum that is counted from the Fermi level would lie higher.", "The energies are the calculation's own, with no measured line to set their scale. In the supercell, the DFT code's search for a lower state of the electrons was off. Satellites, vibrations and surfaces are left out.", "The remaining notes are on the crystal's structure and ground state.", "r²SCAN puts Cu's and Ag's filled d levels too high, so such a compound's gap is typically 0.8 to 1.5 eV too narrow, and can close."], "values": {"binding_energy_from_the_valence_band_top_eV": 129.66, "counted_from": "the valence band's top"}, "structure": {"origin_choice": 2, "cell": {"a": 10.543, "c": 4.976}, "sites": [["Ag", "4e", 0, 0, 0], ["Sr", "2a", 0.25, 0.25, 0], ["V", "8l", 0.5332, 0.25, 0.5], ["O", "8m", 0.1336, 0.8664, 0.3458], ["O", "16n", 0.0529, 0.1796, 0.2652]], "relaxed_in": "r²SCAN", "starting_structure": "a calculated one from the Materials Project"}, "ground_state": {"method": "r²SCAN", "program": "dft", "energy_above_hull_meV_per_atom": 0, "magnetic_order": "none"}, "notes_on_the_results": {"notes": ["The same calculation in plain r²SCAN gives 131.74 eV. Part of that difference is the core's own, and alike in all of the element's crystals."]}, "run_times": {"this_property": ["HSE06 single point (38 atoms, 8 k-points): 27 s on 16 vCPUs (AMD EPYC).", "r²SCAN DFPT permittivity and Born charges with their ground state (38 atoms, 32 k-points, further k-points of its own for the field's response): 46 s on 16 vCPUs (AMD EPYC).", "pydefect, image-charge correction: 2 s on 4 vCPUs (AMD EPYC).", "HSE06 ΔSCF core-level binding energy from a ground state and a spin-polarised core-hole run (76 atoms, 4 k-points): 14 min on 32 vCPUs (AMD EPYC).", "r²SCAN single point (38 atoms, 8 k-points): 14 s on 4 vCPUs (AMD EPYC).", "r²SCAN ΔSCF core-level binding energy from a ground state and a spin-polarised core-hole run (76 atoms, 4 k-points): 70 s on 16 vCPUs (AMD EPYC).", "Together these used 8.3 vCPU-hours."]}}